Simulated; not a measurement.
{"formula": "CoTi(PO4)2", "space_group": "P-1", "property": "effective masses", "method": {"name": "r²SCAN+U without spin–orbit coupling or phonons, as the bare bands' conductivity masses, averaged over each edge's carriers at 300 K", "program": "The DFT code and BoltzTraP2 26.3.1"}, "notes": ["A carrier's mass is the harmonic mean over directions.", "The distance to the next band is the least at one k-point, among the states within 0.1 eV of the edge.", "The moments are held in their order, which a real crystal may have lost at 300 K. Another order, even of nearly the same energy, can halve or double a heavy mass.", "Values are capped at 50 mₑ. A heavier mass is only rough, and the interpolation's noise can make it far too light.", "These masses can depend strongly on the U, and with the same U two codes differed by a quarter in one of our tests. Real carriers in such a crystal may hop as small polarons, which are left out.", "The remaining notes are on the crystal's structure and ground state.", "In our tests on oxides, the gap in r²SCAN with a U missed measured ones by 0.5 eV on average, and was about as often too wide as too narrow.", "r²SCAN+U can choose the wrong magnetic order, or give one to a crystal that really has none.", "With a U, an order of the d orbitals can distort a crystal far more than it really does."], "caution": "Some of these results are doubtful; see the notes after them.", "structure": {"cell": {"a": 4.857, "b": 5.846, "c": 9.832, "alpha": 90.08, "beta": 90.81, "gamma": 90.38}, "sites": [["Co", "2i", 0.0504, 0.2489, 0.2732], ["Ti", "2i", 0.4535, 0.2497, 0.7739], ["P", "2i", 0.1275, 0.7496, 0.4057], ["P", "2i", 0.4243, 0.7503, 0.9061], ["O", "2i", 0.1622, 0.7469, 0.5564], ["O", "2i", 0.1769, 0.2474, 0.6373], ["O", "2i", 0.2689, 0.2453, 0.1063], ["O", "2i", 0.2782, 0.5499, 0.3312], ["O", "2i", 0.2798, 0.9581, 0.8352], ["O", "2i", 0.2833, 0.9498, 0.3333], ["O", "2i", 0.2841, 0.5423, 0.8315], ["O", "2i", 0.3471, 0.7465, 0.0578]], "relaxed_in": "r²SCAN+U (U = 2.3 eV on Co and 1.4 eV on Ti)", "starting_structure": "a calculated one from the Materials Project"}, "values": {"electron_mass_mₑ": 13, "electron_masses_by_direction_mₑ": {"along a": 8.4, "along b": 12, "normal to the ab plane": 34}, "electron_density_of_states_mass_mₑ": 14, "effective_density_of_conduction_states_at_300_K_per_cm3": 1.3e+21, "distance_to_the_next_conduction_band_of_its_spin_eV": 0.0, "hole_mass_mₑ": "over 50", "hole_masses_by_direction_mₑ": {"at 17° from the normal to the bc plane": 47, "at 9° from [11−1]": "over 50", "at 30° from [011]": "over 50"}, "hole_density_of_states_mass_mₑ": 20, "effective_density_of_valence_states_at_300_K_per_cm3": 2.3e+21, "distance_to_the_next_valence_band_of_its_spin_eV": 0.0}, "ground_state": {"method": "r²SCAN+U", "program": "dft", "energy_above_hull_meV_per_atom": 34, "magnetic_order": "antiferromagnetic"}, "notes_on_the_results": {"notes": ["Holes: 47.4 mₑ at 17° from the normal to the bc plane, 82 at 9° from [11−1] and 180 at 30° from [011], with a harmonic mean of 77. Their density-of-states mass, with all bands and valleys, is 20.1 mₑ. At the edge's own wavevector, the next band of its spin lies 0.03 eV lower. Among the states within 0.1 eV of the edge, that vertical distance falls to zero.", "The magnetic cell is twice as large as the crystal's primitive cell. That folds the bands, so the next band can be the same one, brought from another wavevector.", "The remaining notes are on the crystal's structure and ground state.", "The crystal's structure is within 0.1 Å of space group P2_1/m.", "The crystal's relaxation began in space group P2_1/m with 24 atoms in the primitive cell, and didn't keep that symmetry."], "on_the_method": {"known_error": "We have no test on magnets or on bands as narrow as its electrons' and holes', whose masses depend strongly on the functional and the U, and whose real carriers often hop as small polarons."}}, "run_times": {"this_property": ["r²SCAN+U single point with band energies, 8 runs (48 atoms, 72 k-points, spin-polarised): from 91 s (bands at 56 k-points) to 3.6 min (bands at 151 k-points) on 16 vCPUs (AMD EPYC), summing to 22 min.", "BoltzTraP2, band interpolation and Boltzmann transport (48 atoms, 36 bands, 412 irreducible k-points): 13 s on 4 vCPUs (AMD EPYC).", "Together these used 6.0 vCPU-hours."]}}